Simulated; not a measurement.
{"material": "amorphous Ge₅Se₈₅Te₁₀", "nominal_atomic_percent": {"Ge": 5.0, "Se": 85.0, "Te": 10.0}, "how_its_cells_were_made": "A learned potential (a NEP) cooled 6 melts of about 100 atoms (starting temperature 1200 K) at 0.7 K/ps, under 0.3 GPa, and another, PET-MAD, annealed them. VASP, in r²SCAN+rVV10 without spin, then relaxed each glass's atoms and volume at 0 K. The melts were cooled under a load, which was chosen to bring six trial glasses near their measured densities. So fast a quench leaves more disorder than a real glass has, and the composition may really crystallise or unmix.", "cell": "Number 1 of 6. One cell's values scatter about the glass's.", "atoms_in_the_cell": {"Ge": 5, "Se": 85, "Te": 10}, "structure": {"method": "A learned potential's quench, last relaxed in r²SCAN+rVV10 by our DFT code.", "cubic_cell_side_angstrom": 14.67, "positions_angstrom": {"Ge": [[6.89, 3.03, 1.48], [14.42, 10.39, 1.31], [4.11, 1.91, 0.67], [7.05, 7.33, 9.46], [10.19, 3.1, 1.78]], "Se": [[5.24, 3.08, 6.73], [7.48, 6.78, 1.31], [0.26, 2.09, 13.18], [12.34, 4.15, 4.46], [6.82, 0.03, 6.42], [7.05, 12.72, 9.29], [12.47, 3.22, 1.1], [14.38, 5.37, 9.89], [10.78, 5.79, 7.48], [4.41, 2.62, 4.62], [8.84, 2.61, 8.3], [12.52, 8.7, 4.07], [3.47, 7.2, 2.79], [9.45, 4.93, 3.13], [3.72, 12.3, 13.79], [3.85, 0.85, 9.35], [9.25, 9.38, 5.61], [13.61, 12.02, 8.91], [13.53, 10.69, 13.79], [7.44, 9.44, 8.43], [8.99, 6.74, 10.67], [2.25, 2.41, 9.95], [5.23, 9.37, 7.37], [0.52, 10.1, 6.23], [11.1, 14.51, 1.48], [2.04, 1.92, 1.83], [13.07, 10.47, 7.14], [4.96, 4.14, 0.66], [2.67, 1.1, 5.09], [8.74, 1.25, 6.23], [7.51, 3.68, 3.71], [8.77, 6.41, 6.45], [5.59, 9.91, 1.46], [0.8, 6.0, 5.19], [9.55, 11.72, 5.6], [1.26, 3.48, 0.28], [5.48, 6.96, 4.08], [13.11, 10.83, 3.27], [12.22, 4.42, 12.71], [13.08, 1.04, 1.86], [9.71, 1.07, 2.95], [0.7, 13.27, 8.02], [9.01, 9.27, 13.57], [12.02, 13.75, 5.3], [7.67, 1.39, 9.89], [1.8, 3.72, 8.02], [9.3, 12.96, 10.08], [10.75, 14.58, 7.01], [10.1, 8.81, 10.01], [2.15, 5.42, 3.28], [6.8, 11.76, 0.66], [1.12, 7.14, 10.49], [1.33, 10.67, 11.2], [8.85, 12.64, 12.38], [6.2, 11.01, 10.71], [10.24, 8.54, 3.62], [12.17, 13.8, 12.33], [0.54, 8.15, 1.44], [1.3, 12.2, 1.59], [5.94, 8.04, 0.03], [7.28, 14.26, 12.88], [2.55, 10.99, 3.24], [6.94, 5.68, 7.76], [5.04, 7.67, 10.64], [2.69, 10.52, 9.23], [14.47, 0.68, 7.45], [5.66, 2.54, 10.2], [8.69, 3.21, 14.6], [6.01, 0.82, 1.64], [13.32, 13.11, 14.2], [1.73, 6.7, 12.72], [13.81, 0.34, 11.03], [3.77, 1.27, 13.04], [4.27, 12.51, 3.65], [1.74, 8.88, 7.82], [13.86, 0.6, 5.17], [14.57, 3.85, 5.19], [11.38, 6.76, 1.05], [12.45, 6.11, 11.1], [10.77, 2.81, 11.76], [11.31, 3.71, 6.53], [8.85, 11.81, 1.79], [10.82, 9.55, 12.17], [1.68, 0.23, 13.37], [7.21, 4.49, 11.44]], "Te": [[5.54, 9.39, 4.88], [3.9, 5.1, 7.6], [9.44, 6.72, 14.23], [3.75, 13.64, 5.88], [5.29, 5.76, 12.4], [14.13, 7.26, 13.98], [12.01, 1.71, 9.86], [7.97, 12.93, 4.01], [5.13, 13.16, 11.78], [2.95, 9.98, 13.03]]}}, "density": {"method": "The volume that VASP's r²SCAN+rVV10 gave after the learned potential's quench.", "known_error": "It was about 4% under the measured density in 32 chalcogenide glasses and films.", "g_per_cm3": 4.39}, "thermal_conductivity": {"method": "Calculated by the harmonic theory of Allen and Feldman, in r²SCAN+rVV10 without spin, by our plane-wave PAW DFT code. That relaxed the cell's atoms again at its volume, to 0.003 eV/Å, and found its force constants by perturbation theory, at 300 eV and Γ. They were interpolated to 4×4×4 wavevectors, with the long-ranged forces of the Born charges. A mode's diffusivity sums its couplings to the others by the heat flux, and we gave that sum's delta function a Gaussian's standard deviation of 0.33 meV, which is four spacings of the lower half of the modes. The modes have Bose–Einstein statistics, and the structure is frozen at every temperature. Anharmonicity, the long free paths of sound waves, any electrons' heat and a film's interfaces are left out.", "known_error": "It usually reads low, and it failed its check on changes. For about 35 chalcogenide glasses and films at room temperature, it gave a median of about 0.75 of the measured value, and 0.6 to 1.15 for eight in ten. Most bulk selenides read about 0.7, as did Ge₂Sb₂Te₅, the best-measured film, while one laboratory's films and two Te-rich glasses mostly read high. It followed the changes among bulk Ge–Ga–Se glasses, but among like tellurides it did worse than assuming none. Other temperatures are unchecked, and many such glasses soften or crystallise below 600 K.", "cautions": ["Some of these results are doubtful; see the notes after them."], "at_300_k_w_per_m_k": 0.132, "along_x_y_and_z_at_300_k_w_per_m_k": [0.143, 0.126, 0.128], "by_temperature_w_per_m_k": {"100 K": 0.124, "150 K": 0.129, "200 K": 0.131, "250 K": 0.132, "300 K": 0.132, "400 K": 0.133, "500 K": 0.133, "600 K": 0.133}, "notes_on_the_results": {"cautions": ["In this cell, some interpolated modes away from Γ are imaginary, and are left out."]}}, "dielectric_response": {"method": "Perturbation theory in r²SCAN+rVV10 by our DFT code, on one shifted k-point, with the ions' part from the harmonic modes at Γ. One soft mode can dominate that part in a cell.", "known_error": "These weren't checked against measurements, and defect levels in a quenched cell's gap can inflate them. In 99 chalcogenide cells the electronic constant was a median 6% above that of a method in VASP, and the static one 9%.", "electronic_dielectric_constant": 8.22, "static_dielectric_constant": 21.8, "mean_born_charges_e": {"Ge": 2.42, "Se": -0.26, "Te": 1.01}}, "run_times": ["r²SCAN+rVV10 relaxation, perturbation theory with a field and Allen–Feldman sums in our DFT code (100 atoms): 1,123 s on 16 vCPUs (AMD EPYC)."]}